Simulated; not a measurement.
{"formula": "Mg2MnSbO6", "space_group": "P2_1/m", "property": "band gap and magnetic moments under pressure", "method": {"name": "r²SCAN+U (U = 1.7 eV on Mn), from cells of slightly less and more volume with the shape and atoms relaxed, at 0 K", "program": "dft", "known_error": "In our tests of r²SCAN on nine mostly stiff crystals without moments, the gap's dE/d ln V was on average 1.0 eV from the measured one and its dE/dP 7 meV per GPa, though a soft crystal's error per GPa can be many times that, and those tests say nothing of a magnet's slopes."}, "notes": ["The slopes leave out spin–orbit coupling, which can change them.", "The remaining notes are on the crystal's structure and ground state.", "Another structure of this formula, one from Alexandria in space group P1, lies 55 meV per atom below the crystal.", "In our tests on oxides, the gap in r²SCAN with a U missed measured ones by 0.5 eV on average, and was about as often too wide as too narrow.", "r²SCAN+U can choose the wrong magnetic order, or give one to a crystal that really has none."], "caution": "Some of these results are doubtful; see the notes after them.", "structure": {"cell": {"a": 5.244, "b": 7.451, "c": 5.344, "beta": 94.72}, "sites": [["Mg", "2e", 0.0261, 0.25, 0.5694], ["Mg", "2e", 0.5331, 0.25, 0.0276], ["Mn", "2a", 0, 0, 0], ["Sb", "2d", 0.5, 0, 0.5], ["O", "2e", 0.6336, 0.25, 0.4202], ["O", "2e", 0.892, 0.25, 0.9273], ["O", "4f", 0.1687, 0.063, 0.3208], ["O", "4f", 0.3438, 0.0705, 0.8015]], "relaxed_in": "r²SCAN+U (U = 1.7 eV on Mn)", "starting_structure": "a calculated one from the Alexandria database"}, "values": {"gap_slope_with_pressure_meV_per_GPa": -10.8, "gap_slope_with_log_volume_eV": 1.78, "least_direct_gap_slope_with_log_volume_eV": null, "log_moment_slope_with_log_volume": 0.23, "hydrostatic_bulk_modulus_GPa": 164}, "ground_state": {"method": "r²SCAN+U", "program": "dft", "energy_above_hull_meV_per_atom": 84, "band_gap_eV": 1.12, "band_gap_with_spin_orbit_eV": 1.12, "magnetic_order": "antiferromagnetic"}, "notes_on_the_results": {"notes": ["With 2% less and more volume (steps of 0.02 in ln V), and the shape and atoms relaxed, in the same magnetic order, the pressure changes by +3.44 and −3.13 GPa, which is a bulk modulus of 164 GPa. Each 1% of volume changes a by 0.43%, b by 0.32% and c by 0.27%, and the angles too.", "The r²SCAN+U gap changes by −37 meV when squeezed and by +34 meV when stretched, so dE/d ln V is 1.78 eV and dE/dP is −10.8 meV per GPa.", "The least direct gap changes by −23 meV when squeezed and by +8 meV when stretched. Those make no single slope. The squeezed side alone gives a dE/d ln V of 1.15 eV and the stretched side 0.40, and neither counts as a result.", "The integral of the spin density's size, which is 0.42 μB per atom, changes by −0.44% when squeezed and by +0.47% when stretched, so d ln m/d ln V is 0.23."]}, "run_times": {"this_property": ["r²SCAN+U relaxation in a fixed cell, 7 runs (40 atoms, 105 k-points, spin-polarised): from 27 s (2 steps) to 3.4 min (4 steps) on 16 vCPUs, summing to 11 min.", "r²SCAN+U single point with band energies, 3 runs (40 atoms, 105 k-points, bands at 36 k-points, spin-polarised): 35 s to 1.8 min each on 16 vCPUs (Intel Xeon), summing to 3.2 min.", "Together these used 3.9 vCPU-hours."]}}